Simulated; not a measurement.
{"formula": "Ba2CaPt9", "space_group": "R-3m", "property": "orbital make-up of the electronic states", "method": {"name": "r²SCAN, with Löwdin's projections of the states", "program": "our DFT code", "known_error": "In our tests on 61 crystals, our DFT code and VASP agreed within 0.05 eV on a centre and 1 point on a share nine times in ten, but another choice of orbitals often changes a share by 10 to 60% of itself, and typically moves a centre by 0.1 eV, or by 0.3 for an early metal's d and 0.7 for a metal's p."}, "notes": ["Our DFT code projects the states on free atoms' orbitals, made orthogonal by Löwdin's method, and our own script averages over energy, so counts and shares are approximate.", "A shell's centre is the mean energy of the middle 80% of its filled states, over all its element's atoms, and its marks are the means around their 10% and 90% points. Its count includes its share of the bonds, so a formally empty shell has one too.", "Energies are from the Fermi level, and states are counted down to −12 eV, or −17 for Ba 5p. A shell may have gaps between its marks, so its centre is a mean and needn't be a level. Weight in a distant band can pull a mark far out, and the centre too.", "Densities of states are of both spins, and are converged to about 5%, except beside narrow peaks and in dips. Those at the Fermi level are averaged over about 0.1 eV, so beside a steep edge they take in its tail.", "The rest of the states lies in shells that aren't named, such as most elements' outer s, or in no orbital, as between the atoms. Most metals' empty p shells aren't projected on, so their neighbours' counts and shares take in part of that weight.", "The empty d shells of Ba and Ca are projected on for the shares, and not for the counts.", "The d shells of Ba and Ca are wide enough to take in part of the neighbours' states, so their weight at the Fermi level can be too high.", "These states are calculated without spin–orbit coupling, which would split Ba 5p and Pt 5d."], "values": {"filled_shells": {"Ba 5p": {"electrons_per_atom": 6.0, "centre_eV": -13.13, "lower_mark_eV": -13.8, "upper_mark_eV": -11.1}, "Pt 5d": {"electrons_per_atom": 9.1, "centre_eV": -3.11, "lower_mark_eV": -5.3, "upper_mark_eV": -1.1}}, "states_at_the_fermi_level_per_eV_per_atom": 0.61, "mean_states_per_eV_per_atom_in_ranges_from_the_fermi_level": {"−1.5 to 0 eV": 0.87, "−0.3 to 0 eV": 0.48, "0 to 0.3 eV": 0.75, "0 to 1.5 eV": 0.42}, "shares_at_the_fermi_level_percent": {"Pt 5d": 81, "Ba 5d": 4, "Ca 3d": 1, "the rest": 14}, "states_at_the_fermi_level_per_eV_per_atom_of_its_element": {"Ba 5d": 0.15, "Ca 3d": 0.085, "Pt 5d": 0.66}}, "structure": {"cell": {"a": 5.499, "c": 27.158}, "sites": [["Ba", "6c", 0, 0, 0.1406], ["Ca", "3a", 0, 0, 0], ["Pt", "3b", 0, 0, 0.5], ["Pt", "6c", 0, 0, 0.3321], ["Pt", "18h", 0.1662, 0.8338, 0.2533]], "relaxed_in": "r²SCAN", "starting_structure": "a calculated one from the Alexandria database"}, "ground_state": {"method": "r²SCAN", "program": "our DFT code", "energy_above_hull_meV_per_atom": 61, "magnetic_order": "none"}, "notes_on_the_results": {"notes": ["Within 1.5 eV of the Fermi level the density of states, per eV and atom and averaged over about 0.1 eV, is highest (1.69) at the lower end of that range. Within 1.5 eV of the Fermi level it is lowest (0.26) at +1.05 eV."]}, "run_times": {"this_property": ["Our DFT code, r²SCAN single point with density of states, 2 runs (12 atoms, 8×8×8 k-mesh, 14×14×14 k-mesh for the density of states): 33 to 68 s each on 16 vCPUs.", "Of these, the runs added for the analysis of the shells (methods run: r²SCAN) used 18 vCPU-minutes.", "Of these, the runs added for the analysis of the Fermi level (methods run: r²SCAN) used 8.8 vCPU-minutes.", "A calculation may also rest on runs that weren't added for it."]}}